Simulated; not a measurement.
{"formula": "Ta4Nb2Si3C3", "space_group": "C2/c", "property": "electric field gradients and quadrupole couplings", "method": {"name": "r²SCAN", "program": "dft", "known_error": "In our tests on 74 crystals, 83 quadrupole couplings of various elements lay typically 10% from the measured ones, and within 25% four times in five, though small ones can be far off."}, "notes": ["The gradients are for atoms at rest. Vzz is the tensor's principal value of largest size. A coupling is the size of eQVzz/h, for the isotope's tabulated quadrupole moment Q (Stone, IAEA, INDC(NDS)-0833, 2021). A site's number counts its element's sites in the structure's order.", "Spin–orbit coupling is left out, which can move the gradients at and beside Ta. In our tests it moved some heavy elements' by next to nothing, and Bi's in Bi₂Se₃ by over half."], "values": {"sites": {"Ta1": {"Vzz_1e21_V_per_m2": -1.4, "asymmetry": 0.62, "isotope": "181Ta", "quadrupole_coupling_size_MHz": 107, "highest_NQR_line_MHz": 22.0}, "Ta2": {"Vzz_1e21_V_per_m2": -1.51, "asymmetry": 0.6, "isotope": "181Ta", "quadrupole_coupling_size_MHz": 116, "highest_NQR_line_MHz": 23.9}, "Nb": {"Vzz_1e21_V_per_m2": -0.61, "asymmetry": 0.12, "Vzz_axis": "towards a neighbouring C", "isotope": "93Nb", "quadrupole_coupling_size_MHz": 4.75, "highest_NQR_line_MHz": 0.791}, "Si1": {"Vzz_1e21_V_per_m2": -4.78, "asymmetry": 0.01}, "Si2": {"Vzz_1e21_V_per_m2": -4.69, "asymmetry": 0.01}, "C1": {"Vzz_1e21_V_per_m2": 0.23, "asymmetry": 0.3}, "C2": {"Vzz_1e21_V_per_m2": -0.12, "asymmetry": 0.35}}}, "structure": {"cell": {"a": 9.656, "b": 5.577, "c": 12.702, "beta": 104.68}, "sites": [["Ta", "8f", 0.1155, 0.0851, 0.0965], ["Ta", "8f", 0.2187, 0.0826, 0.4035], ["Nb", "8f", 0.0498, 0.4174, 0.9019], ["Si", "4e", 0, 0.9184, 0.25], ["Si", "8f", 0.1676, 0.4158, 0.2502], ["C", "4c", 0.25, 0.25, 0], ["C", "8f", 0.0846, 0.2463, 0.5]], "relaxed_in": "r²SCAN", "starting_structure": "a calculated one from the Open Quantum Materials Database"}, "ground_state": {"method": "r²SCAN", "program": "dft", "energy_above_hull_meV_per_atom": 83, "magnetic_order": "none"}, "notes_on_the_results": {"notes": ["Among the atoms of Nb, Vzz lies along 2 different directions.", "By Löwdin's projections, Nb's d orbitals hold 4.26 electrons, and dxy + dx²−y² − (dxz + dyz)/2 − dz² is −0.02, with z along the axis of Vzz. These counts move charge from anions to cations, so they compare only between sites with like neighbours, and to about 0.03 electron. A positive imbalance makes Vzz more positive, but uneven p orbitals, which aren't counted, often outweigh it.", "At Ta1, Ta2, Si1, Si2, C1 and C2, a coarser mesh of k-points may change the gradient by up to a quarter, or by 0.04 × 10²¹ V/m² where it is small."]}, "run_times": {"this_property": ["r²SCAN single point with electric field gradients, 2 runs (24 atoms): 27 s (288 k-points) and 36 s (560 k-points) on 16 vCPUs (Intel Xeon).", "r²SCAN single point (24 atoms, 288 k-points): 60 s on 16 vCPUs (Intel Xeon).", "Together these used 33 vCPU-minutes."]}}